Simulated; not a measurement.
{"formula": "Sr2YPt4Zn3", "space_group": "P-4m2", "property": "electric field gradients and quadrupole couplings", "method": {"name": "r²SCAN", "program": "dft", "known_error": "These runs use's own PAW data, which differ from the ground state's."}, "notes": ["The gradients are for atoms at rest. Vzz is the tensor's principal value of largest size. A coupling is the size of eQVzz/h, for the isotope's tabulated quadrupole moment Q (Stone, IAEA, INDC(NDS)-0833, 2021). A site's number counts its element's sites in the structure's order.", "Spin–orbit coupling is left out, which can move the gradients at and beside Pt. In our tests it moved some heavy elements' by next to nothing, and Bi's in Bi₂Se₃ by over half."], "caution": "Some of these results are doubtful; see the notes after them.", "values": {"sites": {"Sr": {"Vzz_1e21_V_per_m2": 1.08, "asymmetry": 0.03, "isotope": "87Sr", "quadrupole_coupling_size_MHz": 8.0, "highest_NQR_line_MHz": 1.33}, "Y": {"Vzz_1e21_V_per_m2": 4.93, "asymmetry": 0.0}, "Pt1": {"Vzz_1e21_V_per_m2": 18.4, "asymmetry": 0.0, "Vzz_axis": "along c"}, "Pt2": {"Vzz_1e21_V_per_m2": 18.4, "asymmetry": 0.0, "Vzz_axis": "along c"}, "Pt3": {"Vzz_1e21_V_per_m2": -27.6, "asymmetry": 0.99}, "Zn1": {"Vzz_1e21_V_per_m2": 0.45, "asymmetry": 0.0, "isotope": "67Zn", "quadrupole_coupling_size_MHz": 1.33, "highest_NQR_line_MHz": 0.398}, "Zn2": {"Vzz_1e21_V_per_m2": -4.02, "asymmetry": 0.06, "isotope": "67Zn", "quadrupole_coupling_size_MHz": 11.9, "highest_NQR_line_MHz": 3.56}}}, "structure": {"cell": {"a": 4.293, "c": 11.398}, "sites": [["Sr", "2g", 0, 0.5, 0.2771], ["Y", "1a", 0, 0, 0], ["Pt", "1c", 0.5, 0.5, 0.5], ["Pt", "1d", 0, 0, 0.5], ["Pt", "2g", 0, 0.5, 0.8461], ["Zn", "1b", 0.5, 0.5, 0], ["Zn", "2g", 0, 0.5, 0.6208]], "relaxed_in": "r²SCAN", "starting_structure": "a calculated one from the Alexandria database"}, "ground_state": {"method": "r²SCAN", "program": "dft", "energy_above_hull_meV_per_atom": 74, "magnetic_order": "none"}, "notes_on_the_results": {"notes": ["By Löwdin's projections in the DFT code, Pt1's d orbitals hold 9.26 electrons, and dxy + dx²−y² − (dxz + dyz)/2 − dz² is −0.07, with z along the axis of Vzz; Pt2's d orbitals hold 9.25 electrons, and dxy + dx²−y² − (dxz + dyz)/2 − dz² is −0.08, with z along the axis of Vzz; Pt3's d orbitals hold 9.20 electrons, and dxy + dx²−y² − (dxz + dyz)/2 − dz² is +0.06, with z along the axis of Vzz. These counts move charge from anions to cations, so they compare only between sites with like neighbours, and to about 0.03 electron. A positive imbalance makes Vzz more positive, but uneven p orbitals, which aren't counted, often outweigh it.", "The gradient at Pt1, Pt2 and Pt3 is what is left of large parts that cancel.", "At Sr, Y, Zn1 and Zn2, a coarser mesh of k-points may change the gradient by up to a quarter, or by 0.04 × 10²¹ V/m² where it is small.", "We haven't compared a gradient at Pt1, Pt2 and Pt3 with measurement, so the known error doesn't cover it.", "Where the asymmetry is near 1, Vzz's sign and axis say little."]}, "run_times": {"this_property": ["r²SCAN single point with electric field gradients (10 atoms, 1,960 k-points): 1.8 min on 4 vCPUs (Intel Xeon).", "r²SCAN single point with electric field gradients on a coarser k-mesh as a check (10 atoms, 968 k-points): 42 s on 4 vCPUs (Intel Xeon).", "r²SCAN single point (10 atoms, 384 k-points): 48 s on 4 vCPUs (AMD EPYC).", "Together these used 13 vCPU-minutes."]}}